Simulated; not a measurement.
{"formula": "CsEuI2Cl", "space_group": "P4/mbm", "property": "magnetic ordering temperature, exchange couplings and magnons", "method": {"name": "r²SCAN+U (U = 5.4 eV on Eu) linear response, with a classical Monte Carlo", "program": "The DFT code and UppASD 6.0.2", "known_error": "It gave 0.5 to 2.9 times the measured one, and came within a quarter for none."}, "notes": ["These values belong to the calculated collinear order, which may well not be the real one, and another order would have others.", "The spins are turned slightly, with all the electrons free to relax, and the energy is mapped on E = −Σ J e·e over pairs of unit vectors, so a positive J favours parallel spins.", "The model leaves out anisotropy, which can hold a collinear order against a small gain.", "The Curie–Weiss temperature is much rougher than an ordering temperature, and can have the wrong sign where couplings compete.", "A coupling's neighbours are the number of such pairs that an atom of its first site has, on average.", "With the same couplings, quantum spins S would have mean-field and Curie–Weiss temperatures (S + 1)/S times as large as these classical ones.", "The model leaves out the spins' dipolar energy, which matters where they order at a few kelvin.", "With a U the couplings and magnons may still be too strong. Classical spins order too low, which can hide that in the temperature.", "The values leave out spin–orbit coupling.", "The remaining notes are on the crystal's structure and ground state.", "r²SCAN can make the volume of a compound of divalent Eu 5% too small.", "r²SCAN puts europium's filled 4f states too high, so the real gap may be much wider than r²SCAN's.", "With spin–orbit coupling a gap in r²SCAN+rVV10 is usually too narrow, so it needn't be nearer the real one than the gap without.", "r²SCAN+rVV10 can choose the wrong magnetic order, or give one to a crystal that really has none."], "caution": "Some of these results are doubtful; see the notes after them.", "structure": {"cell": {"a": 8.977, "c": 5.534}, "sites": [["Cs", "2c", 0, 0.5, 0.5], ["Eu", "2a", 0, 0, 0], ["I", "4g", 0.235, 0.735, 0], ["Cl", "2b", 0, 0, 0.5]], "relaxed_in": "r²SCAN+rVV10", "starting_structure": "a calculated one, made by putting other elements into a structure from the Materials Project or the Crystallography Open Database and relaxing it with the learned potential PET-OMat"}, "values": {"neel_temperature_K": null, "mean_field_temperature_K": null, "curie_weiss_temperature_K": -12, "model_keeps_the_order": false, "magnon_bandwidth_meV": null, "mean_spins_with_what_they_induce_μB": {"Eu": 7.0}, "chief_couplings": [{"pair": "Eu–Eu", "distance_Å": 5.53, "neighbours": 2, "spins": "parallel", "J_meV": -0.24}, {"pair": "Eu–Eu", "distance_Å": 6.35, "neighbours": 4, "spins": "opposed", "J_meV": -0.63}]}, "ground_state": {"method": "r²SCAN+rVV10", "program": "dft", "energy_above_hull_meV_per_atom": 71, "magnetic_order": "antiferromagnetic", "kind_of_order_is_decided_in_this_method": false}, "notes_on_the_results": {"notes": ["Europium's couplings are weak, so they can be sensitive to the PAW data, to the U, and to the orbitals on which that acts, which here are orthogonalised pseudo-atomic ones.", "In this calculation it is an insulator.", "All of one atom's couplings add up to: Eu +2.00 meV. In such a sum each counts as positive where it favours this order. The model fades them out between 7 and 14 Å, and each sum is of the faded ones, though the chief couplings are given whole. In the model, parallel spins lie 2.5 meV per spin above this order, with the structure held.", "Cooled in UppASD, the model ends in another collinear order, 0.51 meV per spin below this order. That gain is 33.6% of the cooled state's energy. In that state the Eu–Eu pairs at 5.53 Å that are parallel in this order have a mean cosine of −1.00, and the Eu–Eu pairs at 8.42 Å that are opposed in this order have a mean cosine of +1.00.", "In a classical Monte Carlo (UppASD) the cooled state orders at 8.0 K, against 12 K in mean field. Since that state isn't the collinear order that was calculated, neither of its temperatures is given as a value. Couplings from small turns may not hold so far from the calculated order, so they suggest only that turning some spins would lower it.", "The response is on a k-mesh of 54 points, with a smearing of 0.05 eV.", "The remaining notes are on the crystal's structure and ground state.", "The magnetic order is undecided, since the lowest states are too close to rank with confidence.", "The gap depends on the order: in r²SCAN+rVV10 and on the same k-points, another state, with a net moment of 7.0 μB per formula unit, has a gap that is 0.24 eV narrower."]}, "run_times": {"this_property": ["r²SCAN+U single point (10 atoms, 45 k-points, spin-polarised, light settings): 19 s on 4 vCPUs (Intel Xeon).", "r²SCAN+U single point with exchange couplings (10 atoms, 54 k-points, spin-polarised): 13 min on 4 vCPUs (Intel Xeon).", "UppASD, classical Heisenberg Monte Carlo temperature scan with the model's ground state (2 spins and 48 couplings per cell, supercells of some thousands of spins): 96 s on 2 vCPUs (AMD EPYC).", "Together these used 57 vCPU-minutes."]}}